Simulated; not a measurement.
{"formula": "Mg2CdSe3", "space_group": "Cc", "property": "point defect", "of": {"defect": "Li on Mg's site", "site": ["Mg", "4a", 0, 0.0828, 0]}, "method": {"name": "HSE06 supercell at one k-point, with the atoms held where r²SCAN+rVV10 left them after a search in PBEsol, and corrected for its size", "program": "VASP 6.6.1, with our DFT code for the band gap and the permittivities, and pydefect 0.10.1 for the correction", "known_error": "Only two deep acceptors' levels were checked, which were 0.06 and 0.13 eV deeper than measured; it binds localised holes less deeply than our study in r²SCAN, by up to 2 eV in the widest gaps."}, "notes": ["Charges from +1 to −1 were calculated, in a supercell of 48 atoms whose images lie 11.2 Å apart. There, at one mean-value k-point, away from Γ, VASP relaxed eleven defect structures with PBEsol, and then, with r²SCAN+rVV10, the best at each charge that the defect held. A relaxation stops, often at its first step in the second functional, once it is predicted to gain under 4 meV more in the first or 8 meV in the second, and that gain is counted. One that runs out of steps may have up to 50 meV left. The size correction (after Kumagai and Oba) uses a static permittivity of 7.5. Of two sites it is on the one that is lowest at a charge of −1, by 0.00 eV in PBEsol. Its other charges were started only there, and on another site its levels may differ.", "This Li has no valence electron left to give once the defect's charge is −1, so at +1 the further holes are on the host's atoms. Only the nearest neighbours are listed, so longer bonds may be left out.", "The remaining notes are on the crystal's structure and ground state.", "The gap in r²SCAN+rVV10 is typically 20 to 30% too narrow, by our tests."], "caution": "Some of these results are doubtful; see the notes after them.", "structure": {"cell": {"a": 7.327, "b": 12.691, "c": 7.33, "beta": 109.48}, "sites": [["Mg", "4a", 0, 0.0828, 0], ["Mg", "4a", 0.0017, 0.2488, 0.5], ["Cd", "4a", 0.0019, 0.415, 0.001], ["Se", "4a", 0.3707, 0.0874, 0.1184], ["Se", "4a", 0.373, 0.2552, 0.6287], ["Se", "4a", 0.385, 0.4168, 0.129]], "relaxed_in": "r²SCAN+rVV10", "starting_structure": "a calculated one from the Alexandria database"}, "values": {"host_band_gap_eV": 2.88, "stable_charges": null, "transition_levels": [{"charges": "+1/-1", "above_valence_band_eV": null, "below_conduction_band_eV": null}]}, "ground_state": {"method": "r²SCAN+rVV10", "program": "our DFT code", "energy_above_hull_meV_per_atom": 17, "magnetic_order": "none"}, "notes_on_the_results": {"notes": ["VASP then ran HSE06 on three of the defect's structures and on the perfect cell, with the atoms held. Those are the states that were stable in r²SCAN or might become so, and the hybrid hasn't tested any other charge. The valence-band top is the perfect cell's highest level, moved by r²SCAN's step from its k-point to the true top, and the gap of 2.9 eV is HSE06's by our DFT code.", "As the Fermi level rises through the gap, the defect's charge seems to go from +1 to −1. (+1/−1) isn't settled: at a charge of 0, the study in r²SCAN, with self-interaction taken out, traps its hole, and the hybrid binds it less than that study does, and by under 0.6 eV if at all, on a structure from that study. Whatever that state's energy, the charges +1 and −1 cross 0.61 eV above the valence-band top and 2.28 eV below the conduction-band bottom, so the acceptor level is at least that deep. The charge of +1 may not be stable at all, since the state at a charge of 0 may lie lower.", "Counting from the valence-band top, the study from r²SCAN+rVV10's energies, in the same gap, has (+1/0) unsettled at 0.15 eV; (0/−1) at 0.76 eV. That study's energy at a charge of 0 isn't plain r²SCAN's, whose self-interaction tends to spread a carrier. The trapped hole's energy is taken from its orbital, as calculated in the same structure without that carrier.", "At a charge of −1, it has 4 Se at 2.51 Å, where Mg had 4 Se at 2.56 Å. At a charge of +1, it has 4 Se at 2.39 to 2.55 Å, where Mg had 4 Se at 2.56 Å, and lies 0.5 Å off the site, and 2 Se atoms have moved 0.9 Å off their sites, and two Se have formed a bond of 2.44 Å.", "With self-interaction taken out, the study in r²SCAN traps a hole 0.76 eV from the valence-band top, at a charge of 0. Methods can differ by half an eV or more on such a carrier, even on one structure.", "These further numbers aren't settled. A state at a charge of 0 isn't counted, since a carrier is bound less than in r²SCAN with its self-interaction taken out. If it is counted, then by HSE06's own states, at +1, 0 and −1, the metastable (0/−1) lies 0.32 eV above the valence-band top.", "HSE06 often makes so wide a gap too narrow, by a few tenths of an eV or, in the widest, by over 2 eV, so levels may lie further from one edge or both than is given, and one just inside the true gap may be missed."]}, "run_times": {"this_property": ["Our DFT code, r²SCAN single point, 2 runs (12 atoms): 19 s (36 k-points) and 56 s (5×5×5 k-mesh) on 4 vCPUs (Intel Xeon).", "Our DFT code, r²SCAN single point with band energies, 2 runs (12 atoms, 36 k-points): 28 s (bands at 13 k-points) and 73 s (bands at 78 k-points) on 4 vCPUs (Intel Xeon).", "Our DFT code, HSE06 single point with band energies (12 atoms, 36 k-points, bands at 1 k-point): 2.1 min on 16 vCPUs (AMD EPYC).", "Our DFT code, r²SCAN single point with band energies (12 atoms, 4×4×4 k-mesh, bands at 4 k-points): 20 s on 4 vCPUs (AMD EPYC).", "Our DFT code, r²SCAN DFPT Γ-point phonons, permittivity and Born charges with their ground state (12 atoms, 60 k-points, further k-points of its own for the field's response): 1.8 min on 16 vCPUs (AMD EPYC).", "pydefect, finite-size charge corrections, 16 runs: 2 to 3 s each on 4 vCPUs (AMD EPYC), summing to 39 s.", "Its runs, timed or not, include those on the perfect crystal, and the semilocal search for the defect's structures."]}}